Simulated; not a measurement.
{"formula": "Sr3PdIn", "space_group": "C2/m", "property": "electric field gradients and quadrupole couplings", "method": {"name": "r²SCAN", "program": "our DFT code", "known_error": "These runs use our DFT code's usual PAW data, as the ground state did."}, "notes": ["The gradients are for atoms at rest. Vzz is the tensor's principal value of largest size. A coupling is the size of eQVzz/h, for the isotope's tabulated quadrupole moment Q (Stone, IAEA, INDC(NDS)-0833, 2021). A site's number counts its element's sites in the structure's order.", "Spin–orbit coupling is left out, which can move the gradients at and beside In. In our tests it moved some heavy elements' by next to nothing, and Bi's in Bi₂Se₃ by over half.", "The gradients are those of the magnetic state, whose order, uneven filling of the orbitals or slight distortion can give a site a gradient or an asymmetry that the structure's symmetry forbids. Where it makes a site's atoms differ, the largest is given. An NQR line leaves out the hyperfine field of that order, which would split it."], "caution": "Some of these results are doubtful; see the notes after them.", "values": {"sites": {"Sr1": {"Vzz_1e21_V_per_m2": -4.61, "asymmetry": 0.78, "isotope": "87Sr", "quadrupole_coupling_size_MHz": 34.0, "highest_NQR_line_MHz": 5.37}, "Sr2": {"Vzz_1e21_V_per_m2": -4.24, "asymmetry": 0.11, "isotope": "87Sr", "quadrupole_coupling_size_MHz": 31.3, "highest_NQR_line_MHz": 5.21}, "Sr3": {"Vzz_1e21_V_per_m2": 3.96, "asymmetry": 0.26, "isotope": "87Sr", "quadrupole_coupling_size_MHz": 29.2, "highest_NQR_line_MHz": 4.84}, "Pd": {"Vzz_1e21_V_per_m2": 7.44, "asymmetry": 0.14, "isotope": "105Pd", "quadrupole_coupling_size_MHz": 119, "highest_NQR_line_MHz": 35.5}, "In": {"Vzz_1e21_V_per_m2": -11.4, "asymmetry": 0.47, "Vzz_axis": "towards a neighbouring Sr", "isotope": "115In", "quadrupole_coupling_size_MHz": 213, "highest_NQR_line_MHz": 34.8}}}, "structure": {"cell": {"a": 16.983, "b": 4.548, "c": 11.129, "beta": 123.26}, "sites": [["Sr", "4i", 0.0934, 0, 0.4488], ["Sr", "4i", 0.3303, 0, 0.1855], ["Sr", "4i", 0.364, 0, 0.7907], ["Pd", "4i", 0.2679, 0, 0.4334], ["In", "4i", 0.066, 0, 0.9276]], "relaxed_in": "r²SCAN", "starting_structure": "a calculated one from the Alexandria database"}, "ground_state": {"method": "r²SCAN", "program": "our DFT code", "energy_above_hull_meV_per_atom": 79, "magnetic_order": "antiferromagnetic", "kind_of_order_is_decided_in_this_method": false}, "notes_on_the_results": {"notes": ["The gradient at Pd is what is left of large parts that cancel. In our repeats of gradients over 0.3 × 10²¹ V/m² that passed our other checks, our DFT code's and VASP's sizes differed by over a quarter at 3 of 36 sites of Pd.", "At Sr1, Sr2, Sr3 and Pd, a coarser mesh of k-points may change the gradient by up to a quarter, or by 0.04 × 10²¹ V/m² where it is small.", "The remaining notes are on the crystal's structure and ground state.", "Only some starts reach its moments, and DFT often gives such a metal moments that the real one lacks, so this one's may not be real."]}, "run_times": {"this_property": ["Our DFT code, r²SCAN single point with electric field gradients (20 atoms, 336 k-points, spin-polarised): 87 s on 60 vCPUs (Intel Xeon).", "Our DFT code, r²SCAN single point with electric field gradients on a coarser k-mesh as a check (20 atoms, 150 k-points, spin-polarised): 4.7 min on 16 vCPUs (Intel Xeon).", "Together these used 2.7 vCPU-hours."]}}